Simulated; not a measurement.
{"formula": "RbK2H3", "space_group": "Immm", "property": "relaxed structure and formation energy", "method": {"name": "r²SCAN", "program": "dft", "known_error": "On compounds other than oxides and halides in our tests, it missed measured formation enthalpies by 0.06 eV per atom and volumes by 1.6% on average. Its competing phases and elements may have used any of our builds. Put on one zero, their energies agreed within 0.13 meV per atom in nine of ten, but about one magnetic run in fifty ended in another state."}, "notes": ["A learned potential took the relaxation's first steps, and DFT finished it. No distortion of lower symmetry was looked for, except any that an order of spins or orbitals brings, so the crystal may be unstable against one.", "The hull is built from a list of measured and predicted phases of these elements, in the same method. Most of those were relaxed by a learned potential and then loosely by DFT, which in a few left the potential's cell as it was.", "The formation energy leaves out zero-point energy, which matters with so much hydrogen.", "A label such as H1 counts that element's sites, in the structure's order.", "The formation energy is relative to bcc Rb, bcc K and H₂ molecules.", "Our list of phases has no other structure of this formula, so none was compared.", "The gap in r²SCAN is typically 20 to 30% too narrow, by our tests."], "values": {"formation_energy_eV_per_atom": -0.275, "energy_above_hull_meV_per_atom": 5, "cohesive_energy_eV_per_atom": 1.85, "band_gap_eV": 3.63, "gap_is_direct": true, "least_direct_gap_eV": 3.63, "density_g_per_cm3": 1.91, "volume_Å3_per_atom": 24.13, "magnetic_order": "none", "dimensions_of_bonding": 3, "is_polar": false, "nearest_neighbours_Å": {"K–H": 2.8, "Rb–H": 2.9}, "neighbours": {"Rb": "6 H (2 at 2.90 and 4 at 2.96 Å) [RbH₆ octahedron, angles 87 to 93°]", "K": "6 H (2 at 2.80, 2 at 2.89 and 2 at 2.90 Å) [KH₆ octahedron]", "H1": "4 K at 2.89 Å and 2 Rb at 2.90 Å", "H2": "4 K (2 at 2.80 and 2 at 2.90 Å) and 2 Rb at 2.96 Å"}, "lowest_mixture_of_other_formulas": [{"formula": "KH", "space_group": "Fm-3m", "share_of_atoms": 0.667, "formation_energy_eV_per_atom": -0.292, "structure_is_from": "the Materials Project"}, {"formula": "RbH", "space_group": "Fm-3m", "share_of_atoms": 0.333, "formation_energy_eV_per_atom": -0.257, "structure_is_from": "the Materials Project"}], "energy_above_that_mixture_meV_per_atom": 5}, "structure": {"cell": {"a": 4.074, "b": 5.795, "c": 12.265}, "sites": [["Rb", "2a", 0, 0, 0], ["K", "4i", 0, 0, 0.3324], ["H", "2d", 0.5, 0, 0.5], ["H", "4j", 0.5, 0, 0.1754]], "relaxed_in": "r²SCAN", "before_relaxation": {"source": "a calculated one from the Alexandria database", "space_group": "Immm", "cell": {"a": 4.063, "b": 5.775, "c": 12.203}, "sites": [["Rb", "2a", 0, 0, 0], ["K", "4i", 0, 0, 0.3323], ["H", "2d", 0.5, 0, 0.5], ["H", "4j", 0.5, 0, 0.1752]]}}, "notes_on_the_results": {"notes": ["The relaxed crystal is itself among the listed phases, one from Alexandria.", "No moments survive from a start with parallel spins.", "The band gap is direct, at the zone-boundary point k = (0.5, 0.5, 0). The valence bands are as high at the zone-boundary point k = (0, 0.5, 0.5), to within 0.01 eV. Here k is in the reciprocal axes of the conventional cell."]}, "run_times": {"relaxation_and_ground_state": ["The learned potential PET-MAD, first guess at the structure, which DFT may not use (6 atoms): 9 s on 4 vCPUs (AMD EPYC).", "r²SCAN single point (6 atoms, 64 k-points, spin-polarised): 6 s on 4 vCPUs (Intel Xeon).", "r²SCAN relaxation, 3 runs (6 atoms): from 7 s to 9 s (both of those: 64 k-points, 4 steps) on 4 vCPUs (Intel Xeon), summing to 24 s.", "r²SCAN single point with band energies, 3 runs (6 atoms, 64 k-points): from 5 s (bands at 13 k-points) to 8 s (bands at 93 k-points) on 4 vCPUs (Intel Xeon), summing to 20 s.", "Together these used 3.9 vCPU-minutes."]}}